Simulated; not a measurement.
{"formula": "CsPb2Br5", "space_group": "I4/mcm", "property": "a first look at the mean thermal expansion and, from orthorhombic up, each axis's", "method": {"name": "quasi-harmonic phonons in a learned potential, starting from the crystal as relaxed in r²SCAN+rVV10", "program": "the learned potential PET-OMAD", "settings": {"potential": "PET-OMAD"}, "in_general": "The potential, not DFT, relaxes the crystal, whose phonons are calculated with it pulled and pushed. Grüneisen's relation gives the expansion, at the volume of 0 K. A potential's phonons can change erratically with strain. Which axis expands most is often wrong. The potential gives the forces and stresses. Our own scripts relax the crystal and take its compliance and force constants by finite differences, phonopy interpolates those, and the scripts sum over the modes."}, "structure": {"cell": {"a": 8.452, "c": 14.983}, "sites": [["Cs", "4a", 0, 0, 0.25], ["Pb", "8h", 0.1653, 0.6653, 0], ["Br", "4c", 0, 0, 0], ["Br", "16l", 0.1527, 0.6527, 0.3691]], "relaxed_in": "r²SCAN+rVV10", "starting_structure": "a calculated one from the Materials Project"}, "values": {"mean_linear_thermal_expansion_at_300_K_by_a_learned_potential_in_10⁻⁶/K": null, "mean_linear_thermal_expansion_from_300_to_1000_K_by_a_learned_potential_in_10⁻⁶/K": null, "mean_Grüneisen_parameter_at_300_K_by_a_learned_potential": null, "thermal_pressure_coefficient_at_300_K_by_a_learned_potential_in_MPa/K": null, "Reuss_bulk_modulus_at_300_K_by_a_learned_potential_in_GPa": null, "heat_capacity_at_constant_pressure_at_300_K_by_a_learned_potential_in_J/(K·mol_of_atoms)": null, "thermal_expansion_along_a_at_300_K_by_a_learned_potential_in_10⁻⁶/K": null, "thermal_expansion_along_b_at_300_K_by_a_learned_potential_in_10⁻⁶/K": null, "thermal_expansion_along_c_at_300_K_by_a_learned_potential_in_10⁻⁶/K": null}, "notes_on_the_results": {"notes": ["Thermal expansion, quasi-harmonic to first order, in the learned potential PET-OMAD, which learned PBEsol: not settled, since on a structure that the potential relaxed and DFT didn't, the crystal's phonons, averaged over its pulls and pushes, have an imaginary mode of 6i cm⁻¹ at q = (1/8, 1/8, 0), which has 47% of its kinetic energy on Pb. It may be unstable, or turn so under a slight strain, but a potential can also invent such a mode. Here q is in the reciprocal axes of the conventional cell."]}, "run_times": {"this_calculation": ["The learned potential PET-OMAD, relaxation (16 atoms): 11 s on 4 vCPUs (Intel Xeon).", "The learned potential PET-OMAD, relaxation, and quasi-harmonic phonons in supercells (16-atom unit cell): 1.7 min on 4 vCPUs (Intel Xeon).", "Together these used 7.5 vCPU-minutes."]}}